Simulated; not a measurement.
{"formula": "Hg3AsS4Br", "space_group": "P6_3mc", "property": "the band gap as a Kohn–Sham gap plus an explicit derivative discontinuity", "method": {"name": "the GLLB-SC potential, starting from the crystal as relaxed in r²SCAN", "program": "GPAW 26.7.0", "run_in": "GLLB-SC", "in_general": "Kuisma and colleagues' potential (2010) models exact exchange, and jumps when an electron is added. It runs self-consistently on the ground state's structure, in any antiferromagnetic order, without spin–orbit coupling. Against measured gaps (Tran and Blaha's list, 2017), at measured cells, ours err by 0.35 eV without bias for 29 common s–p semiconductors. They average 0.8 eV too high for 19 wide-gap insulators, and 0.9 too low for four copper(I) compounds. GPAW gives the levels and the discontinuity, and our own scripts find the band edges. Any check in JDFTx uses pseudopotentials from an atomic solver of our own, since it can't read GPAW's files."}, "values": {"band_gap_in_GLLB-SC_in_eV": 2.5, "excess_of_the_least_direct_gap_over_the_band_gap_in_GLLB-SC_in_eV": 0.22}, "structure": {"cell": {"a": 7.505, "c": 9.626}, "sites": [["Hg", "6c", 0.496, 0.504, 0], ["As", "2a", 0, 0, 0.0128], ["S", "2b", "1/3", "2/3", 0.1328], ["S", "6c", 0.1492, 0.8508, 0.3874], ["Br", "2b", "1/3", "2/3", 0.7174]], "relaxed_in": "r²SCAN", "starting_structure": "a measured one from the Crystallography Open Database"}, "notes_on_the_results": {"notes": ["Band gap in GLLB-SC, by GPAW, on the structure that r²SCAN gave: 2.50 eV, indirect, from a point near k = (0.28, 0.22, 0) to a point near k = (0, 0, 0.13). The least direct gap is 2.71 eV, at Γ. Here k is in the reciprocal axes of the conventional cell.", "The Kohn–Sham levels lie 1.74 eV apart, and the derivative discontinuity raises the empty ones by 0.75 eV.", "We made the PAW file for Hg afresh with GPAW's generator, in GLLB-SC, on a finer radial grid than the supplied one's and with a smaller sphere and a weaker filter on the projectors. In GLLB-SC it's untested against an all-electron program.", "Band gap in r²SCAN itself, by our DFT code in the ground state: 1.80 eV, indirect, from a point near k = (0.28, 0.17, 0) to a point near k = (0, 0, 0.13)."]}, "run_times": {"this_calculation": ["GPAW, GLLB-SC ground state and band-edge search, with the making of its PAW files (18 atoms, 3×3×3 k-mesh): 23 min on 16 vCPUs (AMD EPYC)."]}}